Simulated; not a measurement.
{"formula": "Rb3Er(PO4)2", "space_group": "P-3m1", "property": "surface energy and band edges", "of": {"face": "(0 1 -1 1)", "termination": "half a plane of Rb, with O at 0.11 Å beneath it as cut"}, "method": {"name": "r²SCAN on a slab, with HSE06 for the band edges that are marked so", "program": "our DFT code", "known_error": "In our tests on ten faces, ionisation energies were on average 0.4 eV off in HSE06 and 0.8 in r²SCAN, and up to 1.1 and 1.7 too low (MgO), and seven faces' affinities 0.3 and 0.4 eV off on average, and up to 0.9 and 1.2; the surface energy is untested."}, "notes": ["The band edges are the crystal's own, and leave out the face's states in the gap.", "The cut leaves half of one plane on each side, and a face that ends in a whole plane can have very different values.", "The cut breaks 18.7 Rb–O (2.94 to 3.35 Å) and 3.7 Er–O (2.22 Å) bonds per nm², for the two new faces together.", "The band edges leave out the 4f levels of Er, which may really lie in the gap and set the ionisation energy or the affinity.", "The slab is bare and stoichiometric. A learned potential (PET-OMat) chose its cut and starting positions, from which r²SCAN relaxed it, with its middle held. A reconstruction may have been missed.", "The remaining notes are on the crystal's structure and ground state.", "Er is calculated as trivalent, with its 4f electrons held in the core, so their moment and levels are left out. Its PAW file is pslibrary's, regenerated with an added f projector that was set by agreement with VASP.", "The gap in r²SCAN is usually too narrow, but the 4f levels that are left out, above all Pr's and Tb's, can really lie inside a wide gap, and make the real one narrower still."], "values": {"surface_energy_J_per_m2": 0.55, "ionisation_energy_eV": 5.16, "electron_affinity_eV": -0.41, "ionisation_energy_hse06_eV": 5.96, "electron_affinity_hse06_eV": -0.59, "filled_surface_states_above_valence_top_eV": 0.47, "tensile_surface_stress_averaged_over_directions_N_per_m": 0.8, "outer_atoms_move_out_from_slab_middle_A": {"Rb": -0.65}}, "structure": {"cell": {"a": 5.669, "c": 8.073}, "sites": [["Rb", "1a", 0, 0, 0], ["Rb", "2d", "1/3", "2/3", 0.2485], ["Er", "1b", 0, 0, 0.5], ["P", "2d", "1/3", "2/3", 0.7241], ["O", "2d", "1/3", "2/3", 0.9116], ["O", "6i", 0.1848, 0.8152, 0.6577]], "relaxed_in": "r²SCAN", "starting_structure": "a calculated one from the Open Quantum Materials Database", "slab": {"atoms": 140, "thickness_A": 21.0, "surface_cell": {"a": 9.86, "b": 11.34, "gamma": 73.3}}}, "ground_state": {"method": "r²SCAN", "program": "our DFT code", "energy_above_hull_meV_per_atom": 0, "magnetic_order_without_4f_moments": "none"}, "notes_on_the_results": {"notes": ["The slab's lowest empty level lies 0.8 eV below the crystal's conduction band. It isn't counted as a state of the face, since it is bound by under 0.7 eV, if at all, and so probably spreads into the vacuum."]}, "run_times": {"this_property": ["The learned potential PET-OMat, first guess at the structure, which DFT may not use (14 atoms): 11 s on 4 vCPUs (AMD EPYC).", "The learned potential PET-OMat, screening and relaxations of candidate slabs, 3 runs (at most 128 atoms): from 5.9 min (1 face) to 15 min (12 faces) on 16 vCPUs (AMD EPYC), summing to 27 min.", "Our DFT code, r²SCAN relaxation in a fixed cell, 6 runs (cell with vacuum): from 24 s (56 atoms, 6 k-points, 8 steps) to 2.6 min (140 atoms, 4 k-points, 6 steps) on 16 vCPUs, summing to 5.9 min.", "Our DFT code, r²SCAN single point, 8 runs (cell with vacuum): from 13 s (42 atoms, 12 k-points) to 63 s (140 atoms, 6 k-points) on 16 vCPUs, summing to 3.9 min.", "Our DFT code, r²SCAN single point, 4 runs: from 19 s (14 atoms, 60 k-points) to 95 s (42 atoms, 6 k-points, cell with vacuum) on 4 vCPUs (Intel Xeon), summing to 3.1 min.", "Our DFT code, r²SCAN single point with band energies, 3 runs (cell with vacuum): from 69 s (70 atoms, 12 k-points, bands at 22 k-points) to 2.4 min (140 atoms, 6 k-points, bands at 14 k-points) on 16 vCPUs, summing to 5.3 min.", "Our DFT code, r²SCAN single point with band energies (14 atoms, 36 k-points, bands at 1 k-point): 10 s on 4 vCPUs (Intel Xeon).", "Our DFT code, HSE06 single point with band energies (14 atoms, 36 k-points, bands at 2 k-points): 34 s on 16 vCPUs (AMD EPYC).", "Our DFT code, HSE06 single point, 2 runs (6 k-points, cell with vacuum): 7.0 min (42 atoms) and 12 min (56 atoms) on 16 vCPUs (AMD EPYC).", "Our DFT code, HSE06 single point (84 atoms, 4 k-points, cell with vacuum): 93 min on 32 vCPUs (AMD EPYC).", "Together these used 66 vCPU-hours.", "These runs were for 3 cuts of its faces together."]}}